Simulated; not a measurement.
{"formula": "YMgNpO6", "space_group": "P-31c", "property": "relaxed structure and formation energy", "method": {"name": "r²SCAN", "program": "dft", "known_error": "On compounds of Pa to Cm in our tests, with or without rVV10, it missed over 50 measured formation enthalpies by 0.07 to 0.08 eV per atom and 147 volumes by 2.2% on average."}, "notes": ["A learned potential took the relaxation's first steps, and DFT finished it. No distortion of lower symmetry was looked for, except any that an order of spins or orbitals brings, so the crystal may be unstable against one.", "The values with spin–orbit coupling rest on a further run, with no atom moved. All the others leave it out. With Pa to Cm we haven't tested the coupling's effect on the formation energy against measurement, and it can differ much between functionals and between programs.", "The hull is built from a list of measured and predicted phases of these elements, in the same method. Most of those were relaxed by a learned potential and then loosely by DFT, which in a few left the potential's cell as it was.", "In our tests the cohesive energies of 22 transition metals missed by 0.4 eV per atom on average, and a compound carries its elements' errors in proportion.", "In our tests the cohesive energies of Th to Cm missed by up to 1 eV per atom.", "Our list of phases has no other structure of this formula, so none was compared.", "Neptunium has no stable isotope, so this crystal is radioactive.", "Where empty 5f levels set the gap, that in r²SCAN can be far narrower than a hybrid functional's, and we haven't tested it against measurement.", "With spin–orbit coupling a gap in r²SCAN is usually too narrow, so it needn't be nearer the real one than the gap without."], "values": {"formation_energy_eV_per_atom": -3.072, "energy_above_hull_meV_per_atom": 56, "cohesive_energy_eV_per_atom": 6.1, "band_gap_eV": 1.24, "gap_is_direct": true, "least_direct_gap_eV": 1.24, "density_g_per_cm3": 6.22, "volume_Å3_per_atom": 13.25, "magnetic_order": "none", "formation_energy_with_spin_orbit_eV_per_atom": -3.12, "band_gap_with_spin_orbit_eV": 0.99, "least_direct_gap_with_spin_orbit_eV": 0.99, "dimensions_of_bonding": 3, "is_polar": false, "nearest_neighbours_Å": {"Np–O": 2.01, "Mg–O": 2.08, "Y–O": 2.3}, "neighbours": {"Y": "6 O at 2.30 Å [YO₆ octahedron]", "Mg": "6 O at 2.08 Å [MgO₆ octahedron, angles 81 to 95°]", "Np": "6 O at 2.01 Å [NpO₆ octahedron, angles 84 to 94°]", "O": "1 Np at 2.01 Å, 1 Mg at 2.08 Å and 1 Y at 2.30 Å"}, "shortest_distances_of_other_pairs_Å": {"Mg–Np": 3.08, "Y–Mg": 3.92, "Y–Np": 3.92}, "lowest_mixture_of_other_formulas": [{"formula": "MgNpO4", "space_group": "Cmmm", "share_of_atoms": 0.556, "formation_energy_eV_per_atom": -3.034, "structure_is_by_analogy": true}, {"formula": "Y6NpO12", "space_group": "R-3", "share_of_atoms": 0.352, "formation_energy_eV_per_atom": -3.783, "structure_is_by_analogy": true}, {"formula": "O2", "space_group": "C2/m", "share_of_atoms": 0.056, "formation_energy_eV_per_atom": -0.028, "structure_is_from": "the Materials Project"}, {"formula": "MgO", "space_group": "Fm-3m", "share_of_atoms": 0.037, "formation_energy_eV_per_atom": -2.973, "structure_is_from": "the Materials Project"}], "energy_above_that_mixture_meV_per_atom": 56}, "structure": {"cell": {"a": 5.342, "c": 9.649}, "sites": [["Y", "2b", 0, 0, 0], ["Mg", "2c", "1/3", "2/3", 0.25], ["Np", "2d", "2/3", "1/3", 0.25], ["O", "12i", 0.0105, 0.3559, 0.6375]], "relaxed_in": "r²SCAN", "before_relaxation": {"source": "a calculated one from the Alexandria database", "space_group": "P-31c", "cell": {"a": 5.39, "c": 9.757}, "sites": [["Y", "2b", 0, 0, 0], ["Mg", "2c", "1/3", "2/3", 0.25], ["Np", "2d", "2/3", "1/3", 0.25], ["O", "12i", 0.0116, 0.356, 0.6376]]}}, "notes_on_the_results": {"notes": ["Through its 6 O, Y shares corners with 6 Mg and 6 Np. Through its 6 O, Mg shares edges with 3 Np, and corners with 6 Y. Through its 6 O, Np shares edges with 3 Mg, and corners with 6 Y.", "The formation energy is relative to hcp Y (ferromagnetic in r²SCAN, unlike the real metal; the moments lower that metal by about 40 meV per Y atom), hcp Mg, α-Np and O₂ molecules.", "No moments survive from a start with parallel spins.", "The band gap is direct, at Γ."]}, "run_times": {"relaxation_and_ground_state": ["The learned potential PET-OMat, first guess at the structure, which DFT may not use (18 atoms): 10 s on 4 vCPUs (AMD EPYC).", "r²SCAN single point, 3 runs (18 atoms): from 8 s (32 k-points) to 40 s (48 k-points, spin-polarised) on 4 vCPUs (Intel Xeon), summing to 67 s.", "r²SCAN single point (18 atoms, 48 k-points, spin-polarised): 33 s on 16 vCPUs (Intel Xeon).", "r²SCAN relaxation (18 atoms, 48 k-points, 5 steps): 42 s on 4 vCPUs (Intel Xeon).", "r²SCAN single point with band energies (18 atoms, 48 k-points, bands at 51 k-points): 17 s on 16 vCPUs (Intel Xeon).", "r²SCAN single point with band energies (18 atoms, 48 k-points, bands at 3 k-points): 12 s on 4 vCPUs (Intel Xeon).", "r²SCAN+SOC single point with band energies, 2 runs (18 atoms, 32 k-points): 32 s (bands at 8 k-points) and 95 s (with a search for the band edges over many further k-points) on 16 vCPUs (Intel Xeon).", "Together these used 56 vCPU-minutes."]}}